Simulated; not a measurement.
{"formula": "MgZnSe2", "space_group": "Pmn2_1", "property": "point defect", "of": {"defect": "Zn on Se's site", "site": ["Se", "2a", 0, 0.3832, 0.264]}, "method": {"name": "HSE06 supercell at one k-point, with the atoms held where r²SCAN+rVV10 left them after a search in PBEsol, and corrected for its size", "program": "VASP 6.6.1, with our DFT code for the band gap and the permittivities, and pydefect 0.10.1 for the correction", "known_error": "This sort of defect wasn't checked systematically, but donors' levels deeper than 0.1 eV were 0.3 eV from measured ones on average, and anion vacancies' 0.5 eV."}, "notes": ["Charges from +2 to −4 were calculated, in a supercell of 48 atoms whose images lie 10.0 Å apart. There, at one mean-value k-point, away from Γ, VASP relaxed 21 defect structures with PBEsol, and then, with r²SCAN+rVV10, the best at each charge that the defect held. A relaxation stops, often at its first step in the second functional, once it is predicted to gain under 4 meV more in the first or 8 meV in the second, and that gain is counted. One that runs out of steps may have up to 50 meV left. The size correction (after Kumagai and Oba) uses a static permittivity of 7.8 to 8.0 by axis. Of two sites it is on the one that is lowest at a charge of −4, by 1.08 eV in PBEsol. Its other charges were started only there, and on another site its levels may differ.", "Only the nearest neighbours are listed, so longer bonds may be left out.", "The remaining notes are on the crystal's structure and ground state.", "The gap in r²SCAN+rVV10 is typically 20 to 30% too narrow, by our tests."], "caution": "Some of these results are doubtful; see the notes after them.", "structure": {"cell": {"a": 4.08, "b": 8.203, "c": 5.783}, "sites": [["Mg", "2a", 0, 0.1315, 0], ["Zn", "2a", 0, 0.6188, 0.004], ["Se", "2a", 0, 0.3832, 0.264], ["Se", "2a", 0, 0.8679, 0.2374]], "relaxed_in": "r²SCAN+rVV10", "starting_structure": "a calculated one from the Alexandria database"}, "values": {"host_band_gap_eV": 2.98, "stable_charges": [2, 0], "further_charges_may_be_stable": true, "transition_levels": [{"charges": "+2/0", "above_valence_band_eV": 1.66, "below_conduction_band_eV": 1.32}]}, "ground_state": {"method": "r²SCAN+rVV10", "program": "our DFT code", "energy_above_hull_meV_per_atom": 25, "magnetic_order": "none"}, "notes_on_the_results": {"notes": ["VASP then ran HSE06 on four of the defect's structures and on the perfect cell, with the atoms held. Those are the states that were stable in r²SCAN or might become so, and the hybrid hasn't tested any other charge. The valence-band top is the perfect cell's highest level, moved by r²SCAN's step from its k-point to the true top, and the gap of 3.0 eV is HSE06's by our DFT code.", "As the Fermi level rises through the gap, the defect's charge seems to go from +2 to 0. (+2/0) lies 1.66 eV above the valence-band top and 1.32 eV below the conduction-band bottom. It takes more than one electron at once, but there the charge +1 lies 0.03 eV higher, so near that a negative U isn't shown. No negative state was found to be stable in the gap (though the crossing (0/−2) lies only 0.04 eV inside the conduction band).", "Counting from the valence-band top, the study from r²SCAN+rVV10's energies, in the same gap, has (+2/+1) at 1.48 eV; (+1/0) at 1.52 eV; (0/−2) unsettled at 2.89 eV. Not all of that study's levels are settled.", "At a charge of 0, it has 3 Zn at 2.36 to 2.47 Å and 1 Mg at 2.76 Å, where Se had 3 Zn at 2.46 Å and 1 Mg at 2.57 Å, and lies 0.4 Å off the site, and 3 Zn atoms have moved 0.7 to 0.8 Å off their sites. At a charge of +2, it has 3 Zn at 2.71 to 2.73 Å and 3 Se at 3.14 to 3.22 Å, where Se had 3 Zn at 2.46 Å and 1 Mg at 2.57 Å (of which 1 Mg is now 4.03 Å away), and lies 1.1 Å off the site.", "The study in r²SCAN has these doubts, which the hybrid hasn't tested. A separate search, for the crystal's doping limits, found this defect lower, with a formation energy at the valence-band top of 5.63 eV at a charge of −1, though perhaps on another site. So a stable charge or a level may be missing or wrong here.", "HSE06 often makes so wide a gap too narrow, by a few tenths of an eV or, in the widest, by over 2 eV, so levels may lie further from one edge or both than is given, and one just inside the true gap may be missed.", "Another form of this crystal is 1 meV per atom lower, so this one may be unstable to a distortion that this supercell can't hold."]}, "run_times": {"this_property": ["Our DFT code, r²SCAN single point, 2 runs (8 atoms): 10 s (48 k-points) and 13 s (210 k-points) on 4 vCPUs.", "Our DFT code, r²SCAN single point with band energies, 3 runs (8 atoms): from 6 s (48 k-points, bands at 4 k-points) to 13 s (48 k-points, bands at 87 k-points) on 4 vCPUs (AMD EPYC), summing to 26 s.", "Our DFT code, HSE06 single point (8 atoms, 64 k-points): 44 s on 16 vCPUs (Intel Xeon).", "Our DFT code, r²SCAN DFPT Γ-point phonons, permittivity and Born charges with their ground state (8 atoms, 80 k-points, 350-point k-mesh for the density and further k-points of its own for the field's response): 2.2 min on 4 vCPUs (AMD EPYC 9R45).", "pydefect, finite-size charge corrections, 35 runs: 2 to 4 s each on 4 vCPUs, summing to 88 s.", "Its runs, timed or not, include those on the perfect crystal, and the semilocal search for the defect's structures."]}}